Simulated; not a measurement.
{"formula": "CaInGaF6", "space_group": "P312", "property": "second-order optical susceptibility", "method": {"name": "r²SCAN perturbation theory to third order, for the electrons at low frequency with the ions held", "program": "The DFT code, with our own scripts for the figures over directions", "known_error": "In our tests on 17 crystals with gaps over 1.5 eV in r²SCAN, a main entry was typically 15% from the one measured with infrared light and at worst 3 times it, in NaNO₂, and small entries were far rougher."}, "notes": ["The response has local fields but no excitons, and keeps r²SCAN's own gap, which is about 4.4 eV on its k-mesh, though a mesh can miss the band edges.", "d is half of χ⁽²⁾, in Voigt's notation with x along a and z along c. Symmetry, and Kleinman's at low frequency, gives the entries that aren't listed, and all change sign in the inverted crystal.", "A powder's d is Kurtz and Perry's root mean square over orientations, which ignores phase matching. The largest d is a size, without its sign.", "Miller's ratio is the powder's d over the cube of the mean linear susceptibility.", "A direction in square brackets is a lattice vector's.", "The remaining notes are on the crystal's structure and ground state.", "The gap of a halide in r²SCAN is typically 25 to 35% too narrow, by our tests."], "values": {"powder_d_pm_per_V": 0.16, "largest_d_with_pump_and_harmonic_polarised_alike_pm_per_V": 0.23, "light_polarised_for_that_d": "along [1 −1 0]", "d_pm_per_V": {"d22": 0.23}, "refractive_indices_for_light_polarised": {"across c": 1.557, "along c": 1.551}, "miller_ratio_pm_per_V": 0.055}, "structure": {"cell": {"a": 5.667, "c": 5.632}, "sites": [["Ca", "1a", 0, 0, 0], ["In", "1d", "1/3", "2/3", 0.5], ["Ga", "1e", "2/3", "1/3", 0], ["F", "6l", 0.3794, 0.0661, 0.8098]], "relaxed_in": "r²SCAN", "starting_structure": "a calculated one from the Alexandria database"}, "ground_state": {"method": "r²SCAN", "program": "dft", "energy_above_hull_meV_per_atom": 69, "magnetic_order": "none"}, "run_times": {"this_property": ["r²SCAN DFPT Raman tensors and χ⁽²⁾ with their ground state (9 atoms, 3×3×3 k-mesh, 4×4×4 k-mesh for the density and further k-points of its own for the field's response): 31 s on 16 vCPUs (Intel Xeon)."]}}